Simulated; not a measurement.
{"formula": "Rb3K2AgBr6", "space_group": "C2/m", "property": "relaxed structure and formation energy", "method": {"name": "r²SCAN+rVV10", "program": "dft"}, "notes": ["The hull is built from a list of measured and predicted phases of these elements, in the same method. Most of those were relaxed by a learned potential and then loosely by DFT, which in a few left the potential's cell as it was.", "In our tests the cohesive energies of 22 transition metals missed by 0.4 eV per atom on average, and a compound carries its elements' errors in proportion.", "A label such as Rb1 counts that element's sites, in the structure's order.", "The formation energy is relative to bcc Rb, bcc K, fcc Ag and solid Br₂.", "Our list of phases has no other structure of this formula, so none was compared.", "r²SCAN+rVV10 puts Cu's and Ag's filled d levels too high, so such a compound's gap is typically 1 to 2 eV too narrow, and can close."], "structure": {"cell": {"a": 7.987, "b": 13.824, "c": 8.039, "beta": 109.45}, "sites": [["Rb", "2a", 0, 0, 0], ["Rb", "4g", 0, 0.3277, 0], ["K", "4h", 0, 0.165, 0.5], ["Ag", "2d", 0, 0.5, 0.5], ["Br", "4i", 0.2659, 0, 0.7268], ["Br", "8j", 0.2286, 0.3446, 0.7216]], "relaxed_in": "r²SCAN+rVV10", "before_relaxation": {"source": "a calculated one from the Alexandria database", "space_group": "C2/m", "cell": {"a": 8.142, "b": 14.491, "c": 8.205, "beta": 108.48}, "sites": [["Rb", "2a", 0, 0, 0], ["Rb", "4g", 0, 0.3345, 0], ["K", "4h", 0, 0.1714, 0.5], ["Ag", "2d", 0, 0.5, 0.5], ["Br", "4i", 0.2845, 0, 0.6978], ["Br", "8j", 0.2495, 0.3364, 0.7412]]}}, "values": {"formation_energy_eV_per_atom": -1.689, "energy_above_hull_meV_per_atom": 42, "cohesive_energy_eV_per_atom": 3.06, "band_gap_eV": 3.49, "gap_is_direct": false, "least_direct_gap_eV": 3.52, "density_g_per_cm3": 3.66, "volume_Å3_per_atom": 34.88, "magnetic_order": "none", "dimensions_of_bonding": 3, "is_polar": false, "nearest_neighbours_Å": {"Ag–Br": 2.99, "K–Br": 3.23, "Rb–Br": 3.33}, "neighbours": {"Rb1": "6 Br (4 at 3.33 and 2 at 3.53 Å) [RbBr₆ octahedron, angles 80 to 100°]", "Rb2": "6 Br (2 at 3.34, 2 at 3.35 and 2 at 3.49 Å) [RbBr₆ octahedron, angles 80 to 97°]", "K": "6 Br (4 at 3.23 and 2 at 3.24 Å) [KBr₆ octahedron, angles 80 to 95°]", "Ag": "6 Br (4 at 2.99 and 2 at 3.02 Å) [AgBr₆ octahedron]", "Br1": "1 Ag at 3.02 Å, 2 K at 3.23 Å and 3 Rb (2 at 3.35 and 1 at 3.53 Å)", "Br2": "1 Ag at 2.99 Å, 2 K at 3.23 and 3.24 Å and 3 Rb (1 at 3.33, 1 at 3.34 and 1 at 3.49 Å)"}, "lowest_mixture_of_other_formulas": [{"formula": "Rb2AgBr3", "space_group": "Pnma", "share_of_atoms": 0.5, "formation_energy_eV_per_atom": -1.481, "structure_is_from": "the Materials Project"}, {"formula": "KBr", "space_group": "Fm-3m", "share_of_atoms": 0.333, "formation_energy_eV_per_atom": -1.979, "structure_is_from": "the Materials Project"}, {"formula": "RbBr", "space_group": "Pm-3m", "share_of_atoms": 0.167, "formation_energy_eV_per_atom": -1.985, "structure_is_from": "the Materials Project"}], "energy_above_that_mixture_meV_per_atom": 42}, "notes_on_the_results": {"notes": ["DFT reaches this structure both by itself and after a learned potential has taken the relaxation's first steps. No distortion of lower symmetry was looked for, except any that an order of spins or orbitals brings, so the crystal may be unstable against one.", "The RbBr in the mixture lies 3 meV per atom below its usual form, which is in space group Fm-3m (COD 9009737).", "No moments survive from a start with parallel spins.", "The band gap is indirect, from the zone-boundary point k = (0, 0, 0.5) to Γ. The least direct gap lies at Γ. Here k is in the reciprocal axes of the conventional cell."], "on_the_method": {"known_error": "On compounds with a large volume per atom in our tests, it missed measured formation enthalpies by 0.06 eV per atom and volumes by 1.7% on average. Its competing phases and elements may have used any of our builds. Put on one zero, their energies agreed within 0.13 meV per atom in nine of ten, but about one magnetic run in fifty ended in another state."}}, "run_times": {"relaxation_and_ground_state": ["The learned potential PET-MAD, first guess at the structure, which DFT may not use (12 atoms): 11 s on 4 vCPUs (AMD EPYC).", "r²SCAN+rVV10 single point, 2 runs (12 atoms, 3×3×3 k-mesh, spin-polarised): 17 s each on 4 vCPUs (Intel Xeon).", "r²SCAN+rVV10 single point (12 atoms, 96 k-points): 14 s on 16 vCPUs (Intel Xeon).", "r²SCAN+rVV10 relaxation, 2 runs (12 atoms, 6 steps): 10 s (3×3×3 k-mesh) and 13 s (18 k-points) on 16 vCPUs (Intel Xeon).", "r²SCAN+rVV10 single point with band energies, 2 runs (12 atoms, 3×3×3 k-mesh): 5 s (bands at 81 k-points) and 11 s (bands at 41 k-points) on 16 vCPUs.", "Together these used 17 vCPU-minutes."]}}